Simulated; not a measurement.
{"material": "amorphous Y₀.₇Hf₀.₃O₁.₆₅ on 4H-SiC", "family": "amorphous insulators on GaN and silicon carbide", "design": {"channel": "4H-SiC", "host": "Y", "guest": "Hf", "share": 0.3, "nitrogen": 0}, "what": "one cell of amorphous Y₀.₇Hf₀.₃O₁.₆₅", "formula": "Hf11Y26O61", "method": "Quenched from the melt with the learned potential PET-MAD, which also gave the vibrations, and relaxed with its cell in r²SCAN (our DFT code). The gap with vibrations is from one snapshot, so its difference from the gap at rest is noisy. A gap is at Γ. It passes over one filled level for every 20 anions, and up to as many empty ones that are spread over fewer than ten atoms. The optical permittivity is from r²SCAN in VASP.", "check_against_measurements": {"summary": "Barriers for holes were compared with 18 photoemission values from three groups, mostly of simple oxides on GaN. A change of insulator within one group's values was 0.63 eV off, against 1.03 eV for predicting no change, but among the metal oxides alone it was hardly better than predicting no change. Barriers for electrons failed the same check (1.6 eV off, no better than no change), and oxynitrides, the interface's own dipole and the other properties are unchecked.", "properties": {"barrier for holes": {"bar": "missed, with an error in a change of 0.63 eV, where 0.5 was allowed and predicting no change gives 1.03", "least_change_taken_as_resolved": "0.65 eV"}}, "failed": {"barrier for electrons": "an error in a change of 1.63 eV, against a bar of 0.50 and 1.60 for predicting no change"}}, "known_limit": "Against 12 measured cases on GaN and SiC, ten of this method's conduction edges were within about 0.8 eV, as often high as low. MgO's was about 3 eV too low, and that of an oxide of Al and Ti 1.5 eV too high. So a change in the barrier for electrons between insulators was no better than predicting none.", "caveats": ["By our own rule, a cell is partly crystallised if its cations' strongest Bragg peak is over half a perfect crystal's. Glassy ones have 0.15 to 0.4 of it, and some lie between.", "The hybrid's gaps of these glasses can miss those of real films by about 2 eV either way. Silica's is 9.9 eV against a measured 8.9 (Afanas'ev and Stesmans, 2000), and MgO's barriers on GaN are 2.3 eV for holes and 0.1 for electrons, against a measured 1.2 and 2.8 (Supardan and colleagues, 2019)."], "quench_ps": 13.8, "partly_crystallised": false, "density_g_cm3": 6.445, "optical_permittivity_zz": 3.941, "gap_ev": {"r2scan": 4.479, "hse06": 5.502, "dielectric_dependent_pbe0": 6.282, "dielectric_dependent_pbe0_with_vibrations": 6.057}, "cations": {"Hf": {"anions_around": 6.273, "median_bond_angstrom": 2.102}, "Y": {"anions_around": 6.577, "median_bond_angstrom": 2.325}}, "largest_force_left_ev_angstrom": 0.04, "structure_from_learned_potential": {"lattice_angstrom": [[11.096, 0.0, 0.0], [0.0, 11.096, 0.0], [0.0, 0.0, 11.096]], "sites_fractional": [["O", 0.0207, 0.9048, 0.3127], ["Y", 0.9384, 0.2838, 0.0199], ["O", 0.0955, 0.2536, 0.6401], ["O", 0.7771, 0.9646, 0.7755], ["Y", 0.7546, 0.5866, 0.5464], ["Y", 0.3963, 0.9672, 0.2301], ["O", 0.0289, 0.6073, 0.8973], ["Y", 0.4406, 0.1384, 0.552], ["O", 0.3614, 0.4985, 0.5117], ["O", 0.7983, 0.6285, 0.1485], ["Hf", 0.6288, 0.2206, 0.0996], ["O", 0.3143, 0.2002, 0.9281], ["O", 0.0283, 0.1606, 0.1501], ["O", 0.3886, 0.4675, 0.8258], ["O", 0.8512, 0.1597, 0.6269], ["Hf", 0.3285, 0.6785, 0.3913], ["Hf", 0.8692, 0.9826, 0.9332], ["Y", 0.825, 0.4435, 0.2664], ["O", 0.2622, 0.9923, 0.8006], ["Y", 0.4123, 0.4399, 0.0889], ["O", 0.7047, 0.107, 0.2277], ["O", 0.9472, 0.6468, 0.6583], ["Y", 0.4834, 0.4033, 0.3797], ["Hf", 0.9532, 0.2618, 0.5218], ["O", 0.6258, 0.0578, 0.5824], ["O", 0.504, 0.7235, 0.4041], ["O", 0.2752, 0.8274, 0.3091], ["O", 0.1634, 0.5005, 0.6667], ["O", 0.7658, 0.3326, 0.1166], ["Y", 0.0746, 0.7594, 0.7533], ["Y", 0.7038, 0.172, 0.7619], ["O", 0.7931, 0.9929, 0.4248], ["Hf", 0.889, 0.6937, 0.9961], ["O", 0.5181, 0.3137, 0.2086], ["O", 0.4157, 0.5602, 0.2551], ["O", 0.1624, 0.6095, 0.3538], ["O", 0.2457, 0.3776, 0.1664], ["O", 0.9855, 0.8416, 0.9081], ["O", 0.6594, 0.5145, 0.3755], ["Y", 0.413, 0.599, 0.6705], ["Y", 0.0478, 0.5659, 0.5055], ["Hf", 0.3953, 0.0291, 0.9289], ["Hf", 0.344, 0.8654, 0.6913], ["O", 0.886, 0.4287, 0.5812], ["O", 0.9894, 0.1095, 0.8991], ["O", 0.5221, 0.0352, 0.373], ["Y", 0.6686, 0.9308, 0.1224], ["O", 0.5069, 0.0634, 0.0767], ["Y", 0.9079, 0.0768, 0.2762], ["Y", 0.1666, 0.2416, 0.2773], ["O", 0.0546, 0.8994, 0.6115], ["O", 0.5477, 0.3322, 0.9689], ["O", 0.3269, 0.9812, 0.5541], ["O", 0.9888, 0.4239, 0.1611], ["O", 0.2735, 0.5882, 0.0332], ["O", 0.8902, 0.6062, 0.3957], ["O", 0.2803, 0.7149, 0.7978], ["Y", 0.6067, 0.8724, 0.472], ["Hf", 0.4391, 0.289, 0.8187], ["O", 0.2273, 0.054, 0.2633], ["O", 0.3277, 0.2551, 0.6783], ["O", 0.7912, 0.5919, 0.8758], ["Hf", 0.2307, 0.3574, 0.5602], ["O", 0.474, 0.8713, 0.863], ["O", 0.0737, 0.3547, 0.8827], ["Y", 0.9337, 0.4713, 0.7753], ["O", 0.7449, 0.7863, 0.5894], ["Hf", 0.6781, 0.14, 0.4147], ["Y", 0.1598, 0.9567, 0.4418], ["O", 0.0414, 0.1282, 0.4241], ["O", 0.5467, 0.5816, 0.0004], ["O", 0.7475, 0.8209, 0.9667], ["O", 0.8838, 0.9419, 0.1184], ["O", 0.7382, 0.112, 0.9749], ["Y", 0.11, 0.9164, 0.1346], ["O", 0.5073, 0.1173, 0.802], ["Y", 0.8673, 0.9584, 0.5997], ["O", 0.5767, 0.2697, 0.4809], ["Y", 0.1991, 0.5089, 0.868], ["O", 0.7961, 0.3534, 0.8585], ["O", 0.7012, 0.8182, 0.2867], ["O", 0.0915, 0.3763, 0.4365], ["O", 0.8296, 0.2566, 0.3772], ["O", 0.2774, 0.7362, 0.5623], ["Y", 0.1502, 0.1698, 0.8071], ["Y", 0.3969, 0.7367, 0.9924], ["Y", 0.1359, 0.5472, 0.1726], ["Y", 0.597, 0.657, 0.2299], ["O", 0.5022, 0.796, 0.6468], ["Hf", 0.6463, 0.4751, 0.8692], ["O", 0.2941, 0.9166, 0.0462], ["O", 0.0262, 0.7243, 0.1296], ["O", 0.3204, 0.2633, 0.4305], ["O", 0.5063, 0.8128, 0.1385], ["Y", 0.6582, 0.7925, 0.7788], ["O", 0.5927, 0.3426, 0.7384], ["Y", 0.8895, 0.7629, 0.279], ["O", 0.6129, 0.587, 0.7188]]}, "structure_after_r2scan": {"lattice_angstrom": [[11.165, 0.051, -0.02], [0.051, 10.851, -0.078], [-0.02, -0.078, 11.169]], "sites_fractional": [["O", 0.0281, 0.9112, 0.314], ["Y", 0.9364, 0.2831, 0.0064], ["O", 0.0774, 0.2404, 0.6313], ["O", 0.783, 0.9712, 0.7709], ["Y", 0.7417, 0.5918, 0.5273], ["Y", 0.4017, 0.9682, 0.228], ["O", 0.0321, 0.6218, 0.8937], ["Y", 0.4338, 0.1344, 0.5493], ["O", 0.3456, 0.4744, 0.5067], ["O", 0.8087, 0.6313, 0.1482], ["Hf", 0.6323, 0.2256, 0.1031], ["O", 0.3128, 0.2071, 0.9298], ["O", 0.0306, 0.1359, 0.1305], ["O", 0.3876, 0.4735, 0.8279], ["O", 0.8207, 0.1613, 0.5918], ["Hf", 0.3479, 0.6589, 0.4058], ["Hf", 0.8646, 0.9873, 0.9319], ["Y", 0.8438, 0.447, 0.262], ["O", 0.2531, 0.99, 0.8062], ["Y", 0.4096, 0.4331, 0.0917], ["O", 0.6994, 0.1087, 0.2307], ["O", 0.9534, 0.6693, 0.6636], ["Y", 0.5065, 0.4187, 0.3835], ["Hf", 0.9386, 0.276, 0.5153], ["O", 0.6201, 0.0385, 0.5775], ["O", 0.5262, 0.6205, 0.488], ["O", 0.4031, 0.8201, 0.3598], ["O", 0.143, 0.4908, 0.6672], ["O", 0.7705, 0.3406, 0.1097], ["Y", 0.0763, 0.7832, 0.7664], ["Y", 0.7011, 0.1764, 0.7536], ["O", 0.7991, 0.9814, 0.409], ["Hf", 0.8966, 0.7001, 0.0006], ["O", 0.5234, 0.3204, 0.212], ["O", 0.4286, 0.5667, 0.2574], ["O", 0.1779, 0.6389, 0.3541], ["O", 0.2584, 0.3827, 0.1942], ["O", 0.9986, 0.8587, 0.9308], ["O", 0.677, 0.5111, 0.3458], ["Y", 0.4339, 0.5872, 0.6621], ["Y", 0.0584, 0.5931, 0.5109], ["Hf", 0.3909, 0.0308, 0.9293], ["Hf", 0.3392, 0.8588, 0.6932], ["O", 0.8717, 0.4392, 0.5822], ["O", 0.9773, 0.1172, 0.8809], ["O", 0.5214, 0.0426, 0.3731], ["Y", 0.6652, 0.9306, 0.1191], ["O", 0.506, 0.0671, 0.0746], ["Y", 0.8995, 0.0838, 0.268], ["Y", 0.156, 0.2409, 0.2665], ["O", 0.0515, 0.9153, 0.6106], ["O", 0.5475, 0.3272, 0.9678], ["O", 0.3183, 0.9781, 0.5614], ["O", 0.0099, 0.4023, 0.1639], ["O", 0.2715, 0.5817, 0.0378], ["O", 0.898, 0.617, 0.3973], ["O", 0.2715, 0.7171, 0.806], ["Y", 0.5798, 0.8601, 0.464], ["Hf", 0.4354, 0.2915, 0.8171], ["O", 0.2253, 0.0377, 0.2608], ["O", 0.3176, 0.2576, 0.6809], ["O", 0.8045, 0.5746, 0.8991], ["Hf", 0.2154, 0.3481, 0.5538], ["O", 0.4688, 0.8704, 0.8605], ["O", 0.0717, 0.3596, 0.8806], ["Y", 0.9352, 0.4821, 0.7695], ["O", 0.7336, 0.7877, 0.5804], ["Hf", 0.68, 0.1348, 0.4244], ["Y", 0.1509, 0.995, 0.4497], ["O", 0.0302, 0.148, 0.4056], ["O", 0.5509, 0.5742, 0.0101], ["O", 0.7506, 0.8224, 0.9554], ["O", 0.8703, 0.9317, 0.1241], ["O", 0.7384, 0.1125, 0.9822], ["Y", 0.1024, 0.928, 0.1273], ["O", 0.5039, 0.1157, 0.7973], ["Y", 0.8583, 0.9494, 0.5892], ["O", 0.5724, 0.2687, 0.4878], ["Y", 0.1984, 0.5171, 0.8614], ["O", 0.7978, 0.3421, 0.8458], ["O", 0.6827, 0.8063, 0.2886], ["O", 0.0782, 0.3935, 0.4345], ["O", 0.8227, 0.2643, 0.3686], ["O", 0.2819, 0.7178, 0.5738], ["Y", 0.1459, 0.1727, 0.8012], ["Y", 0.3933, 0.7327, 0.9871], ["Y", 0.141, 0.5504, 0.1811], ["Y", 0.6088, 0.6442, 0.1974], ["O", 0.4978, 0.8001, 0.6449], ["Hf", 0.6531, 0.4732, 0.8768], ["O", 0.2948, 0.9144, 0.0479], ["O", 0.0278, 0.723, 0.1362], ["O", 0.2813, 0.219, 0.4382], ["O", 0.5095, 0.8103, 0.1242], ["Y", 0.6513, 0.8063, 0.7707], ["O", 0.5862, 0.3504, 0.7377], ["Y", 0.8834, 0.7786, 0.2837], ["O", 0.6213, 0.5992, 0.7429]]}, "run_times": ["r²SCAN and HSE06 on the channel's crystal in our DFT code (8 atoms): 8 s on 16 vCPUs (Intel Xeon).", "melt, quench and vibrations of the glass with PET-MAD, 6 runs (98 atoms): 1,055 to 2,148 s each on 4 vCPUs (AMD EPYC, Intel Xeon).", "r²SCAN relaxation of the glass in our DFT code, 6 runs (98 atoms): 150 to 453 s each on 16 vCPUs (AMD EPYC, Intel Xeon).", "levels of the glass in our DFT code, once with HSE06 and twice with dielectric-dependent PBE0, 6 runs (98 atoms): 297 to 705 s each on 16 vCPUs (AMD EPYC, Intel Xeon).", "melt and quench of the insulator on the channel with PET-MAD, 10 runs (270 atoms): 966 to 1,802 s each on 16 vCPUs (AMD EPYC, Intel Xeon).", "r²SCAN relaxation of the stack in our DFT code, 10 runs (366 atoms): 234 to 799 s each on 16 vCPUs (AMD EPYC, Intel Xeon)."]}